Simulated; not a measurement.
{"material": "amorphous Al₅₇Si₂₅Mg₁₈ oxide", "nominal_atomic_percent": {"Al": 22.49, "Mg": 7.1, "O": 60.55, "Si": 9.86}, "how_its_cells_were_made": "The learned potential PET-MAD-S 1.6 cooled 6 melts of about 98 atoms (starting temperature 3500 to 4300 K) at 76 to 95 K/ps, with its pressure corrected to DFT's, to 45% of their starting temperature, and then to 300 K in a few ps. VASP, in r²SCAN+rVV10 without spin, then relaxed each glass's atoms and volume at 0 K. Springs kept the hot anions from pairing. So fast a quench leaves more disorder than a real glass has, and the composition may really crystallise or unmix.", "cell": "Number 1 of 6. One cell's values scatter about the glass's.", "atoms_in_the_cell": {"Al": 22, "Mg": 7, "O": 60, "Si": 10}, "structure": {"method": "A learned potential's quench, last relaxed in r²SCAN+rVV10 by our DFT code.", "cubic_cell_side_angstrom": 10.518, "positions_angstrom": {"Al": [[6.96, 7.12, 7.74], [4.13, 8.69, 2.12], [9.17, 8.81, 6.28], [6.28, 1.84, 5.79], [1.92, 2.86, 0.97], [2.99, 4.22, 9.32], [9.58, 5.16, 7.8], [5.17, 5.74, 3.42], [6.36, 7.38, 0.89], [0.65, 9.64, 4.04], [8.09, 6.3, 4.94], [9.51, 3.31, 5.56], [2.37, 5.96, 0.83], [7.32, 4.68, 9.5], [8.91, 7.51, 10.09], [8.15, 5.92, 1.92], [8.99, 0.64, 3.95], [0.06, 6.87, 2.56], [2.39, 6.76, 3.92], [9.68, 3.34, 2.78], [3.69, 3.97, 5.9], [6.79, 4.36, 6.27]], "Mg": [[0.24, 10.14, 8.21], [8.65, 2.27, 9.69], [1.91, 4.05, 3.79], [4.99, 8.89, 9.23], [7.61, 10.38, 0.82], [7.14, 2.89, 1.88], [5.6, 1.73, 10.16]], "O": [[5.28, 3.27, 6.16], [0.4, 10.03, 0.76], [6.9, 3.18, 10.3], [8.59, 4.26, 1.84], [9.06, 6.48, 3.5], [10.41, 0.29, 2.93], [1.76, 4.41, 0.17], [4.43, 0.19, 9.75], [0.41, 2.44, 1.76], [7.64, 8.5, 0.39], [6.54, 6.62, 2.49], [5.86, 1.35, 4.22], [2.15, 3.02, 8.45], [7.71, 10.33, 3.02], [4.85, 8.11, 0.56], [1.54, 6.45, 5.4], [3.25, 6.0, 9.59], [3.02, 3.19, 2.3], [9.56, 6.79, 1.1], [10.44, 3.44, 7.11], [10.28, 8.49, 9.49], [2.11, 9.56, 9.5], [3.65, 5.06, 4.45], [6.4, 0.56, 6.92], [1.51, 5.75, 2.61], [2.36, 2.78, 5.36], [2.68, 7.52, 7.47], [10.37, 1.54, 9.05], [6.66, 5.19, 7.84], [3.6, 4.92, 7.44], [3.91, 7.36, 3.31], [6.75, 8.87, 8.31], [4.22, 3.4, 10.5], [10.3, 1.66, 5.16], [8.94, 1.26, 0.87], [3.95, 5.55, 1.56], [1.3, 1.06, 7.11], [5.6, 4.01, 2.5], [8.94, 4.16, 9.08], [10.48, 4.0, 4.15], [2.21, 1.42, 0.15], [6.12, 1.14, 1.55], [7.31, 0.67, 9.4], [5.26, 9.57, 3.01], [7.86, 7.62, 6.12], [1.06, 8.09, 3.41], [7.2, 5.99, 0.17], [8.48, 2.26, 3.44], [0.31, 8.43, 6.76], [1.58, 7.52, 0.73], [6.48, 5.5, 4.87], [1.89, 0.11, 4.74], [9.54, 9.64, 4.82], [5.12, 7.18, 8.1], [8.85, 10.09, 7.46], [7.76, 2.85, 5.99], [8.54, 6.74, 8.54], [0.58, 5.99, 7.83], [8.78, 5.08, 6.1], [3.01, 9.83, 1.43]], "Si": [[3.7, 6.43, 8.08], [0.77, 2.37, 8.03], [4.29, 3.96, 1.56], [1.22, 7.07, 6.85], [3.01, 0.06, 0.0], [6.16, 0.34, 3.02], [1.02, 8.78, 10.46], [10.38, 0.86, 1.42], [7.33, 10.35, 8.02], [1.39, 1.42, 5.51]]}}, "density": {"method": "The volume that VASP's r²SCAN+rVV10 gave after the learned potential's quench.", "known_error": "It was 4% from the measured density (root mean square) in 45 oxide glasses and dense films.", "g_per_cm3": 2.86}, "thermal_conductivity": {"method": "Calculated by the harmonic theory of Allen and Feldman, in r²SCAN+rVV10 without spin, by our plane-wave PAW DFT code. That relaxed the cell's atoms again at its volume, to 0.003 eV/Å, and found its force constants by perturbation theory, at 500 eV and Γ. They were interpolated to 4×4×4 wavevectors, with the long-ranged forces of the Born charges. A mode's diffusivity sums its couplings to the others by the heat flux, and we gave that sum's delta function a Gaussian's standard deviation of 1.5 meV, which is four spacings of the lower half of the modes. The modes have Bose–Einstein statistics, and the structure is frozen at every temperature. Anharmonicity, the long free paths of sound waves, any electrons' heat and a film's interfaces are left out.", "known_error": "It usually reads low, and it failed its check on films. For about 55 bulk oxide glasses at room temperature, it gave a median 0.8 of the measured value, and 0.65 to 1.1 for eight in ten. About a quarter of those were measured as diffusivities, which we multiplied by our own heat capacities. For 19 oxide and nitride films the median was 0.8 too, but that range was 0.5 to 1.6, and it predicted the changes between one laboratory's films no better than assuming none. In–Zn and In–Ga–Zn oxides read 0.45 to 0.75, and no oxide of Hf or Zr could be checked. Other temperatures are nearly unchecked, and the cold values can be much lower still, as Si₃N₄'s was at 100 K.", "at_300_k_w_per_m_k": 1.23, "along_x_y_and_z_at_300_k_w_per_m_k": [1.25, 1.33, 1.11], "by_temperature_w_per_m_k": {"100 K": 0.514, "150 K": 0.787, "200 K": 0.987, "250 K": 1.13, "300 K": 1.23, "400 K": 1.36, "500 K": 1.44, "600 K": 1.49}}, "dielectric_response": {"method": "Perturbation theory in r²SCAN+rVV10 by our DFT code, on a shifted 2×2×2 mesh, with the ions' part from the harmonic modes at Γ. One soft mode can dominate that part in a cell.", "known_error": "These weren't themselves checked against measurements. In 356 oxide cells both constants were a median 2% above those of a method in VASP, whose static constant erred by about 25% against measured oxides. That one was 1.6 to 1.8 times too high for five of nine films with much La or Zr, and only 0.4 to 0.6 of the four highest measured constants, those of Nb₂O₅, SrTa₂O₆, LaLuO₃ and a bismuth borate.", "electronic_dielectric_constant": 2.61, "static_dielectric_constant": 9.97, "mean_born_charges_e": {"Al": 2.72, "Mg": 2.04, "O": -1.75, "Si": 3.09}}, "run_times": ["r²SCAN+rVV10 relaxation, perturbation theory with a field and Allen–Feldman sums in our DFT code (99 atoms): 384 s on 16 vCPUs (AMD EPYC)."]}